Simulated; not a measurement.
{"formula": "Pu2O5", "space_group": "C2/c", "property": "magnetic ground state among collinear orders", "method": {"name": "r²SCAN+U (U = 1 eV on Pu)", "program": "dft", "known_error": "Our tests don't give its error for the magnetic order of a compound of Np or Pu, and it can choose the wrong order, or give one to a crystal that really has none."}, "notes": ["The moments are spins alone, and a site's is that within a sphere whose radius is about 0.4 of its atom's shortest bond.", "A label such as Pu1 counts that element's sites, in the structure's order.", "The values with spin–orbit coupling rest on a further run, with no atom moved and the spins started along c. All the others leave it out. A small change in an actinide's spin doesn't show that the coupling matters little.", "The moments on plutonium are the spins alone, without the orbital moment, which opposes the spin and is usually as large or larger. The real moments on plutonium, and their order, may be quite different, or they may vanish."], "caution": "Some of these results are doubtful; see the notes after them.", "values": {"magnetic_order": "antiferromagnetic", "kind_of_order_is_decided_in_this_method": true, "net_moment_μB_per_formula_unit": 0.0, "site_moments_μB": {"Pu1": [2.75, -2.75, 2.72, -2.72], "Pu2": [2.54, -2.54], "O1": [0.11, -0.11], "O2": [0.14, -0.14], "O3": [0.15, -0.15]}, "with_spin_orbit": {"sizes_of_spin_moments_μB": {"Pu": {"from": 2.38, "to": 2.56}, "O": 0.11}}, "without_it_on_the_same_k_points": {"sizes_of_spin_moments_μB": {"Pu": {"from": 2.54, "to": 2.75}, "O": 0.14}}, "list_of_orders": [{"order": "the ground state's order (spins opposed in none of the Pu1–Pu2 pairs at 3.63 Å, all at 4.10 Å, none of the Pu1–Pu1 pairs at 4.11 Å, half of the Pu1–Pu2 pairs at 4.20 Å and half of the Pu2–Pu2 pairs at 5.42 Å)", "energy_meV_per_magnetic_atom": -3.5}, {"order": "parallel spins", "energy_meV_per_magnetic_atom": 0}, {"order": "spins opposed in none of the Pu1–Pu2 pairs at 3.63 Å, none at 4.10 Å, none of the Pu1–Pu1 pairs at 4.11 Å, all of the Pu1–Pu2 pairs at 4.20 Å and all of the Pu2–Pu2 pairs at 5.42 Å", "energy_meV_per_magnetic_atom": 2.4}]}, "structure": {"cell": {"a": 9.28, "b": 6.547, "c": 8.208, "beta": 115.41}, "sites": [["Pu", "4a", 0, 0, 0], ["Pu", "4e", 0, 0.4575, 0.25], ["O", "4e", 0, 0.0926, 0.25], ["O", "8f", 0.0105, 0.2938, 0.9711], ["O", "8f", 0.2191, 0.4615, 0.3551]], "relaxed_in": "r²SCAN+U (U = 1 eV on Pu)", "starting_structure": "a guess, made by putting other elements into another crystal's structure, and relaxing or resizing it with learned potentials"}, "ground_state": {"method": "r²SCAN+U", "program": "dft", "energy_above_hull_meV_per_atom": 89}, "notes_on_the_results": {"notes": ["By their coarse meshes of k-points, the list's energies can be several meV off.", "Spins are parallel out to 3.63 Å, and opposed in all of the Pu1–Pu2 pairs at 4.10 Å and in none of the Pu1–Pu1 pairs at 4.10 Å. The pairs that O bridges at over 140° are Pu–O–Pu at 4.10 Å (141 to 147°), 2/3 opposed; and Pu–O–Pu at 4.20 Å (174°), half opposed.", "This is the lowest state found from 12 collinear starts. The list's distances and energies, per Pu, are from rougher runs with fewer k-points, on the structure relaxed from parallel spins. With the two compared states relaxed and with the full k-points, this state lies 3.7 meV per Pu below parallel spins. The list leaves out further states, from +7.3 up.", "The electrons with a U may settle in several states, and this is the lowest that a search found in this cell."]}}